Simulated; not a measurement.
{"formula": "Sc6NiAl2", "space_group": "P-62m", "property": "magnetic ground state among collinear orders", "method": {"name": "r²SCAN", "program": "dft", "known_error": "On metals with no moment on V to Ni or in an f shell in our tests, it told rightly whether a magnet has a net moment or is an antiferromagnet in 4 of 7, gave moments to 7 of 18 that have no magnetic order, and made weak magnets' moments several times too large. Its competing phases and elements may have used any of our builds. Put on one zero, their energies agreed within 0.13 meV per atom in nine of ten, but about one magnetic run in fifty ended in another state."}, "notes": ["The moments are spins alone, and a site's is that within a sphere whose radius is about 0.4 of its atom's shortest bond.", "A label such as Sc1 counts that element's sites, in the structure's order.", "The polarisation is averaged over about 0.1 eV.", "Moments that are too large can reverse the polarisation's sign, as they do in iron.", "In our tests r²SCAN made most magnetic metals' net moments too large, a few by over half. A weak moment can be several times too large, and even a large one may not be real."], "caution": "Some of these results are doubtful; see the notes after them.", "values": {"magnetic_order": "ferromagnetic", "kind_of_order_is_decided_in_this_method": true, "net_moment_μB_per_formula_unit": 3.13, "magnetisation_T": 0.19, "site_moments_μB": {"Sc1": 0.34, "Sc2": 0.18, "Ni": 0.12, "Al": -0.07}, "spin_polarisation_at_fermi_level_percent": 61, "list_of_orders": [{"order": "parallel spins", "energy_meV_per_magnetic_atom": 0}, {"order": "another order (0.3 μB on only 1/6 of the Sc)", "energy_meV_per_magnetic_atom": 23}, {"order": "no moments", "energy_meV_per_magnetic_atom": 36}]}, "structure": {"cell": {"a": 7.993, "c": 3.418}, "sites": [["Sc", "3f", 0.398, 0, 0], ["Sc", "3g", 0.7549, 0, 0.5], ["Ni", "1a", 0, 0, 0], ["Al", "2d", "1/3", "2/3", 0.5]], "relaxed_in": "r²SCAN", "starting_structure": "a calculated one from the Open Quantum Materials Database"}, "ground_state": {"method": "r²SCAN", "program": "dft", "energy_above_hull_meV_per_atom": 23}, "notes_on_the_results": {"notes": ["By their coarse meshes of k-points, the list's energies can be several meV off.", "This is the lowest state found from seven collinear starts. The list's distances and energies, per Sc, are from rougher runs with fewer k-points, on the structure relaxed from parallel spins. With the two compared states relaxed and with the full k-points, the best other state lies 21 meV per Sc higher."]}}